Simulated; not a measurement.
{"formula": "C22H28CoN2O10", "space_group": "P-1", "property": "effective masses", "method": {"name": "r²SCAN+rVV10 without spin–orbit coupling or phonons, as the bare bands' conductivity masses, averaged over each edge's carriers at 300 K", "program": "The DFT code and BoltzTraP2 26.3.1"}, "notes": ["A carrier's mass is the harmonic mean over directions.", "The distance to the next band is the least at one k-point, among the states within 0.1 eV of the edge.", "A density-of-states mass is that of one band with both spins which would hold as many carriers.", "The moments are held in their order, which a real crystal may have lost at 300 K. Another order, even of nearly the same energy, can halve or double a heavy mass.", "Values are capped at 50 mₑ. A heavier mass is only rough, and the interpolation's noise can make it far too light.", "Coordinates of k are in the reciprocal axes of the conventional cell.", "The remaining notes are on the crystal's structure and ground state.", "Without a U, the gap in r²SCAN+rVV10 of a compound with moments on an open d shell can be several times too narrow.", "r²SCAN+rVV10 can choose the wrong magnetic order, or give one to a crystal that really has none."], "caution": "Some of these results are doubtful; see the notes after them.", "values": {"electron_mass_mₑ": 8.2, "electron_masses_by_direction_mₑ": {"along c": 3.5, "at 15° from b": 14, "normal to the bc plane": "over 50"}, "electron_density_of_states_mass_mₑ": 8.0, "effective_density_of_conduction_states_at_300_K_per_cm3": 5.7e+20, "conduction_bottom_at": "zone-boundary point k = (0, 0.5, 0)", "distance_to_the_next_conduction_band_of_its_spin_eV": 0.21, "distance_to_the_conduction_bottom_of_the_other_spin_eV": 0.0, "hole_mass_mₑ": 37, "hole_masses_by_direction_mₑ": {"along a": 13, "at 7° from the normal to the ac plane": "over 50", "at 2° from the normal to the ab plane": "over 50"}, "hole_density_of_states_mass_mₑ": 8.3, "effective_density_of_valence_states_at_300_K_per_cm3": 6e+20, "valence_top_at": "zone-boundary point k = (0, 0, 0.5)", "distance_to_the_next_valence_band_of_its_spin_eV": 0.12, "distance_to_the_valence_top_of_the_other_spin_eV": 0.49}, "structure": {"cell": {"a": 6.943, "b": 8.822, "c": 10.619, "alpha": 75.82, "beta": 73.65, "gamma": 68.79}, "sites": [["N", "2i", 0.1025, 0.2202, 0.9336], ["H", "2i", 0.022, 0.9173, 0.3833], ["H", "2i", 0.1295, 0.2622, 0.4268], ["H", "2i", 0.1253, 0.7272, 0.7013], ["H", "2i", 0.1714, 0.7335, 0.2104], ["H", "2i", 0.196, -0.0178, 0.54], ["H", "2i", 0.1892, 0.9422, 0.7608], ["H", "2i", 0.2771, 0.4914, 0.3809], ["H", "2i", 0.3376, 0.5785, 0.8697], ["H", "2i", 0.3443, 0.9464, 0.3196], ["H", "2i", 0.3664, 0.9013, 0.8401], ["H", "2i", 0.3896, 0.2532, 0.5836], ["H", "2i", 0.4447, 0.3248, 0.0386], ["H", "2i", 0.4146, 0.6531, 0.5121], ["H", "2i", 0.5101, 0.3393, 0.6633], ["Co", "1a", 0, 0, 0], ["C", "2i", 0.0431, 0.3555, 0.8407], ["C", "2i", 0.0623, 0.6262, 0.718], ["C", "2i", 0.0805, 0.3673, 0.3515], ["C", "2i", 0.1061, 0.6336, 0.2309], ["C", "2i", 0.1279, 0.4883, 0.8149], ["C", "2i", 0.1646, 0.498, 0.3251], ["C", "2i", 0.2415, 0.2149, 0.9998], ["C", "2i", 0.2755, 0.4768, 0.8875], ["C", "2i", 0.293, 0.066, 0.1038], ["C", "2i", 0.3332, 0.3395, 0.9796], ["C", "2i", 0.4628, 0.727, 0.4178], ["O", "2i", 0.1287, 0.0413, 0.6164], ["O", "2i", 0.2139, 0.955, 0.1118], ["O", "2i", 0.2304, 0.8856, 0.8471], ["O", "2i", 0.2969, 0.8794, 0.4054], ["O", "2i", 0.4076, 0.059, 0.1793]], "relaxed_in": "r²SCAN+rVV10", "starting_structure": "a measured one from the Crystallography Open Database"}, "ground_state": {"method": "r²SCAN+rVV10", "program": "dft", "energy_above_hull_meV_per_atom": 142, "magnetic_order": "ferromagnetic", "kind_of_order_is_decided_in_this_method": false}, "notes_on_the_results": {"notes": ["Electrons, whose edge lies at the zone-boundary point k = (0, 0.5, 0): 3.52 mₑ along c, 13.6 at 15° from b and 120 normal to the bc plane, with a harmonic mean of 8.20. Their density-of-states mass, that of one band with both spins which would hold as many carriers as all their valleys do, is 8.00 mₑ. At the edge's own wavevector, the next band of its spin lies 0.38 eV higher. Among the states within 0.1 eV of the edge, that vertical distance falls to about 0.21 eV. The other spin's edge lies at about the same level.", "Holes, whose edge lies at the zone-boundary point k = (0, 0, 0.5): 13.3 mₑ along a, 200 at 7° from the normal to the ac plane and 2900 at 2° from the normal to the ab plane, with a harmonic mean of 37.2. Their density-of-states mass, that of one band with both spins which would hold as many carriers as all their valleys do, is 8.34 mₑ. At the edge's own wavevector, the next band of its spin lies 0.18 eV lower. Among the states within 0.1 eV of the edge, that vertical distance falls to about 0.12 eV. The other spin's edge lies about 0.49 eV lower.", "HSE06 puts the valence top at Γ, so the holes' masses may differ from these.", "The gap of these bands, 1.45 eV, is well under HSE06's, 3.18, but HSE06 can overstate the gaps of such compounds, so either may be the nearer.", "The remaining notes are on the crystal's structure and ground state.", "Its volume ends 8% smaller than in the measured structure from which it began. The calculation leaves out thermal and zero-point expansion.", "The magnetic order is undecided, since the lowest states are too close to rank with confidence."], "on_the_method": {"known_error": "We have no test on magnets or on crystals of molecules or on bands as narrow as its electrons' and holes', whose masses depend strongly on the functional, and whose real carriers often hop as small polarons."}}, "run_times": {"this_property": ["r²SCAN+rVV10 single point with band energies, 4 runs (63 atoms, 72 k-points, spin-polarised): from 73 s (bands at 299 k-points) to 4.6 min (bands at 320 k-points) on 16 vCPUs, summing to 11 min.", "BoltzTraP2, band interpolation and Boltzmann transport (63 atoms, 8 bands, 309 irreducible k-points): 3 s on 4 vCPUs (AMD EPYC).", "Together these used 3.0 vCPU-hours."]}}